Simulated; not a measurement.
{"formula": "Ca2Ni3Cu", "space_group": "R-3m", "property": "phonon-limited electrical resistivity", "method": {"name": "Harmonic phonons and their coupling to the electrons by linear response in r²SCAN, without spin–orbit coupling, and then the Boltzmann equation, whose result our own script scales to the converged plasma energy", "program": "dft", "known_error": "In our tests it gave 0.35 to 1.6 times the measured resistivities of 37 compounds, and typically 0.85 times."}, "notes": ["The mesh of phonons stands for a supercell 12 Å wide. The electrons' smearing of 0.4 eV, with which the phonons were calculated, can hide a weak charge-density wave. For the sums over the Fermi surface, the phonons and their coupling were interpolated onto a much denser mesh.", "The resistivity that is given without an axis is the inverse of the conductivity's mean over directions, the mean free path is a mean too, and the plasma energy a root mean square.", "Spin fluctuations are left out, and if they are strong here they would add to the resistivity.", "In our tests on 20 superconductors, λ in r²SCAN was typically 1.5 times the value inferred from experiment."], "caution": "Some of these results are doubtful; see the notes after them.", "values": {"resistivity_300K_microohm_cm": 22, "resistivity_by_axis_300K_microohm_cm": {"a": 23, "c": 20}, "resistivity_rise_300K_percent_per_K": 0.36, "resistivity_77K_microohm_cm": 3.4, "resistivity_of_8nm_wire_along_best_of_three_axes_300K_microohm_cm": 32, "current_weighted_mean_free_path_300K_nm": 6.8, "drude_lifetime_300K_fs": 17, "electronic_thermal_conductivity_by_wiedemann_franz_300K_W_per_m_K": 33, "plasma_energy_eV": 3.6, "plasma_energy_by_axis_eV": {"a": 3.5, "c": 3.9}, "root_mean_square_fermi_speed_1e6_m_per_s": 0.33, "states_of_both_spins_at_fermi_level_per_eV_per_atom": 0.72, "electron_phonon_coupling_lambda": 0.25, "transport_electron_phonon_coupling": 0.26, "phonon_energy_below_which_half_of_the_transport_coupling_lies_meV": 18, "phonon_energy_below_which_half_of_the_resistivity_at_77K_lies_meV": 17}, "structure": {"cell": {"a": 5.086, "c": 12.388}, "sites": [["Ca", "6c", 0, 0, 0.376], ["Ni", "9d", 0.5, 0, 0.5], ["Cu", "3a", 0, 0, 0]], "relaxed_in": "r²SCAN", "starting_structure": "a calculated one from the Alexandria database"}, "ground_state": {"method": "r²SCAN", "program": "dft", "energy_above_hull_meV_per_atom": 5, "magnetic_order": "none"}, "notes_on_the_results": {"notes": ["In μΩ cm, the resistivity is 1207 times the transport coupling, λ_tr, over the square of the plasma energy in eV, times 0.96 for how fully 300 K excites the phonons, and times 0.96 for the rest: the current favours the states that scatter least, and the bands change within kT of the Fermi level. The rise with temperature and the value at 77 K are by Ziman's formula, which at 77 K lay 10 to 80% above the full Boltzmann equation in our tests.", "The wire is a square one along c, the best of three directions at right angles, whose walls scatter every electron diffusely. Wires in other directions may differ: in our two tests on cubic metals, they gave up to 7% more in NiAl, and about twice as much in ReO₃.", "The mean free path isn't scaled to the converged plasma energy, and its convergence with the mesh for the Fermi surface wasn't checked. With an eighth of the points on the mesh for the Fermi surface, the resistivity comes out within 1%, and the wire's differs by under 1%. The full mesh's density of states is within 3% of the converged one. The phonons' own mesh wasn't refined. At q = (0, 0, 1.5) and q = (0.5, 0, 0.5) in the reciprocal axes of the cell that is given, where a distortion would double the primitive cell, the phonons are merely interpolated, so an instability there could be missed."]}, "run_times": {"this_property": ["r²SCAN single point, 2 runs (6 atoms): 5 s (98 k-points) and 19 s (1,024 k-points) on 4 vCPUs (Intel Xeon).", "r²SCAN relaxation (6 atoms, 432 k-points, 2 steps): 10 s on 4 vCPUs (Intel Xeon).", "r²SCAN DFPT electron–phonon coupling with its ground state, Boltzmann resistivity and Eliashberg equations (6 atoms, 432 k-points, 16-point q-mesh, 8,192-point fine k- and q-mesh): 18 min on 60 vCPUs (Intel Xeon).", "Together these used 18 vCPU-hours."]}}